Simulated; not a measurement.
{"formula": "PrTaO4", "space_group": "P2_1/c", "property": "quasiparticle band gap", "method": {"name": "G₀W₀ from r²SCAN, without phonons or spin–orbit coupling, but for the values that name the coupling", "program": "our DFT code", "known_error": "In our tests on 47 oxides of early transition metals, G₀W₀ from r²SCAN was nearly always too wide: by 0.3 eV on average against ten band gaps, and by 1.2 against 37 edges of absorption. With Ti, V or Cr that is probably partly because our basis is incomplete."}, "notes": ["The 4f electrons of Pr are held in the core, so this is the gap between the other bands, and any 4f level inside it is missed. There is no harder PAW file with that core, so every run has the usual one for Pr.", "Spin–orbit coupling on Ta can narrow the gap by tenths of an eV or more where its p or d states form a band edge, above all a degenerate one.", "Excitons absorb light below this gap: by some tens of meV in a covalent semiconductor, by up to several tenths of an eV in an oxide, and by 1 to 4 eV where molecular ions or separate groups, such as NO₂⁻ or VO₄³⁻, hold them.", "Our DFT code gives the quasiparticle levels, and our own scripts extrapolate them in plane waves and k-points and interpolate them onto a denser mesh of k-points.", "Coordinates of k are in the reciprocal axes of the conventional cell.", "The remaining notes are on the crystal's structure and ground state.", "A real form can lie above another if it is made at high pressure or temperature. DFT can also misrank two forms, as r²SCAN puts rutile above anatase, and hcp Co above bcc.", "Pr is calculated as trivalent, with its 4f electrons held in the core, so their moment and levels are left out. Its PAW file is pslibrary's, regenerated with an added f projector that was set by agreement with VASP.", "Pr's filled 4f level can really lie above the anions' bands, and narrow the gap greatly. Pr₂O₃'s measured optical gap is 3.9 eV (quoted by Boust et al., arXiv:2110.00400), while in our test HSE06 gave 5.3 with Pr's 4f shell frozen.", "The ground state's values with spin–orbit coupling are our DFT code's without it, plus the changes that VASP finds in r²SCAN, since our DFT code can't add it with our PAW files that hold 4f electrons in the core."], "caution": "The crystal's structure or ground state is in some doubt; see the notes after the results.", "values": {"band_gap_eV": 5.61, "gap_type": "indirect", "valence_top_at": "near k = (0.24, 0, −0.32)", "conduction_bottom_at": "zone-boundary point k = (0.5, 0.5, 0)", "least_direct_gap_eV": 5.72, "least_direct_gap_at": "near k = (0.27, 0.39, 0)", "numerical_error_eV": 0.08, "quasiparticle_weight_at_valence_top": 0.76, "quasiparticle_weight_at_conduction_bottom": 0.81, "gap_between_the_same_states_in_r²SCAN_eV": 4.11, "gap_between_the_same_states_with_bare_exchange_eV": 14.3, "band_gap_with_spin_orbit_eV": 5.55, "least_direct_gap_with_spin_orbit_eV": 5.63}, "structure": {"cell": {"a": 7.638, "b": 5.536, "c": 7.766, "beta": 100.51}, "sites": [["Pr", "4e", 0.1544, 0.2236, 0.4008], ["Ta", "4e", 0.334, 0.7324, 0.195], ["O", "4e", 0.1176, 0.5161, 0.17], ["O", "4e", 0.1684, 0.5107, 0.6321], ["O", "4e", 0.3336, 0.6562, 0.9457], ["O", "4e", 0.443, 0.0896, 0.7946]], "relaxed_in": "r²SCAN", "starting_structure": "a calculated one from the Materials Project"}, "ground_state": {"method": "r²SCAN", "program": "our DFT code", "energy_above_hull_meV_per_atom": 14, "band_gap_eV": 4.11, "band_gap_with_spin_orbit_eV": 4.05, "magnetic_order_without_4f_moments": "none"}, "notes_on_the_results": {"notes": ["On 24 k-points, with the screening and the empty bands cut off at 100 eV, G₀W₀'s gap is an unconverged 5.25 eV. Extrapolating the mesh, from 9 and 24 points, changes that by 0.00 eV. Extrapolating the basis, by runs with harder PAW files and cutoffs of up to 260 eV on a coarser mesh, and by a remainder that is fitted to higher cutoffs in small cells, changes it by +0.36 eV. An edge lies between the mesh's points, where the correction is interpolated. The numerical error is about ±0.08 eV, mostly from the basis.", "The gap with spin–orbit coupling is G₀W₀'s, less the 0.06 eV that the coupling takes from the gap in VASP's r²SCAN on this structure. That is only an estimate. The least direct gap with it is estimated in the same way. The coupling can't be added in our DFT code, since our PAW files with 4f electrons in the core are only scalar-relativistic.", "The remaining notes are on the crystal's structure and ground state.", "The crystal lies 14 meV per atom above another structure of this formula, one built by analogy with a form of NdTaO₄, in space group P2/c."]}, "run_times": {"this_property": ["Our DFT code, G₀W₀@r²SCAN quasiparticle energies with their ground state, 4 runs (24 atoms): from 27 s (2 k-points, 829 bands, 100 eV screening cutoff) to 2.4 min (2 k-points, 1,678 bands, 165 eV screening cutoff) on 4 vCPUs (Intel Xeon), summing to 5.8 min.", "Our DFT code, G₀W₀@r²SCAN quasiparticle energies with their ground state, 2 runs (24 atoms): 1.7 min (24 k-points, 829 bands, 100 eV screening cutoff) and 2.6 min (2 k-points, 3,198 bands, 260 eV screening cutoff) on 16 vCPUs (Intel Xeon).", "Our DFT code, r²SCAN single point with band energies (24 atoms, 32 k-points, bands at 10 k-points): 27 s on 4 vCPUs (Intel Xeon).", "Together these used 93 vCPU-minutes."]}}